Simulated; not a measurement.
{"fragment": "CH3C(CH2)N", "formula": "C3H5N", "face": "CoSi₂(111)", "about": "Part of a network of reactions for the thermal atomic layer deposition of CoSi2 on itself. The slab was cut from the crystal at rev-vdW-DF2's lattice (a = 5.349 Å), and is 10.7 Å thick, with its lowest 50% of atoms held and Si outermost. In rev-vdW-DF2 it had the lowest surface energy of 18 endings of 9 low-index faces that aren't polar, each in its smallest cell, at chemical potentials midway between those of the film's equilibria with its two neighbouring solids. In rev-vdW-DF2's tests of this slab with Cl, CO and an adatom, a finer k-mesh than the energies' moved an energy of adsorption by up to 0.02 eV (1.6%), a wider cell (where the site was the same) by 0.01 eV (1.2%), and more held layers by 0.09 eV (7.5%), where the percentages are of those energies' mean size.", "method": "Plane-wave PAW DFT. rev-vdW-DF2 made the structures and vibrations, from starts that learned potentials proposed, and r²SCAN+rVV10, optB88-vdW and RPBE are single points on those structures. optB88-vdW is close kin to rev-vdW-DF2, so their agreement shows little, and RPBE has no dispersion, so it binds large fragments too weakly. A star marks what is adsorbed. Each fragment is alone in its cell on a clean face, where a film that grows is crowded and rough. Energies are electronic, with no zero-point energy unless they say so. The slab is Co36Si72, with its lowest 54 atoms held, in a cell of 1.12 nm² by 27.5 Å, with a dipole correction. Its k-mesh is 2×2 shifted for structures and 3×3 shifted for energies, which are extrapolated from a Gaussian smearing of 0.2 eV. Each energy had a search for lower electronic states. rev-vdW-DF2's also tested for a magnet, and the other methods have spin only where it found one. Free molecules and solids were relaxed in rev-vdW-DF2 too, in cells and meshes of their own, and each method has one cutoff for them and the slab. Atoms count as bonded within 1.22 times the sum of their covalent radii plus 0.1 Å, and hollows of different stacking aren't told apart. Wavenumbers are with the slab held still, so by the reduced mass the stretch of a bond to one of its atoms is too low, by up to about half where that atom is much the lighter.", "search": "The learned potential PET-MAD relaxed 112 starts, which were made by docking it at random sites. It then tried 64 changes to the lowest. Another learned potential relaxed 144 more starts. DFT relaxed 2 of the proposed structures.", "known_errors": ["Against 9 binding energies of H, O and small molecules on Ru, Rh and Ir, derived from measurements, the mean absolute error was 0.33 eV (29% of the mean size) in rev-vdW-DF2, 0.49 (43%) in r²SCAN+rVV10, 0.33 (29%) in optB88-vdW and 0.29 (25%) in RPBE. In rev-vdW-DF2, all of them were too strong. RPBE's error is mostly that of NH₃ and two alkanes, which it binds too weakly or not at all. In rev-vdW-DF2, 7 differences between them of over 0.2 eV (0.61 on average) were 25% off, and 100% had the right sign. So rev-vdW-DF2 missed our pass mark (0.2 eV and 25%, with differences under 50% off and 85% right in sign). Trends between faces are barely tested. No measured case had a halogen, a precursor or a large ligand, or was on Mo or a compound.", "A random 75 early fragments were searched again, about three times as hard and from another seed. In rev-vdW-DF2 that found a state over 0.1 eV lower (3% of a mean formation energy) in 6 of them, by at most 0.8 eV. The larger ones among them had had about 50 to 65 starts on PET-MAD, where later ones have 112."], "first_starts_that_became_something_else_on_PET-MAD": {"cyclo[C(CH3)CH2N]*": 3}, "formation_energy_eV": {"reaction": "3 CH4(g) + NH3(g) → CH3C(CH2)N* + 5 H2(g)", "rev-vdW-DF2": 2.15, "r²SCAN+rVV10": 2.35, "optB88-vdW": 2.1, "RPBE": 3.43, "range": "1.33 eV, 53% of their mean size (0.25 eV without RPBE)", "signs": "agree"}, "in_rev-vdW-DF2": {"bonded": "C to 1 Si; N to 1 Co and 1 Si", "bonds_to_the_slab_Å": {"C1–Si(s)": [1.96], "N9–Si(s)": [1.77], "N9–Co(s)": [1.94]}, "own_bonds_Å": {"C1–H2": 1.1, "C1–H3": 1.11, "C1–C4": 1.49, "C4–C5": 1.5, "C5–H6": 1.1, "C5–H7": 1.1, "C5–H8": 1.1, "C4–N9": 1.29}, "bader_charge_e": -1.27, "bader_charges_e": {"C1": -0.56, "H2": 0.03, "H3": 0.05, "C4": 0.65, "C5": 0.02, "H6": 0.03, "H7": 0.03, "H8": 0.04, "N9": -1.55}, "work_function_eV": {"clean": 5.15, "with_it": 4.32}, "d_band_centre_of_the_bonded_atoms_when_clean_eV": -1.26, "largest_move_of_a_slab_atom_Å": 0.14, "poses_and_their_eV_above_it_on_the_structures_mesh": [["C to 1 Si; N to 1 Co and 1 Si", 0.0], ["C to 1 Co and 1 Si; H to 1 Co; N to 1 Co and 1 Si", 0.89]], "structure_Å": "C1 0.00 0.00 1.98; H2 0.20 0.83 2.68; H3 -1.03 -0.37 2.14; C4 0.98 -1.12 2.06; C5 2.00 -1.16 3.15; H6 1.52 -1.17 4.14; H7 2.67 -2.02 3.05; H8 2.61 -0.23 3.10; N9 0.96 -1.98 1.10; Si(s) 0.00 0.49 0.08; Co(s) 0.04 -1.78 -0.60; Si(s) 2.05 -2.93 0.08"}, "run_times": ["a search for a fragment's poses with the learned potential PET-MAD (117 atoms): 870 s on 16 vCPUs (AMD EPYC).", "relaxations with a learned potential, and not DFT (117 atoms): 31 s on one shared H100.", "rev-vdW-DF2 relaxation of a slab, 3 runs (108 to 117 atoms): 32 to 81 s each on 16 vCPUs (AMD EPYC).", "rev-vdW-DF2 single point on a slab, with a search for lower electronic states, 3 runs (108 to 117 atoms): 19 to 405 s each on 16 vCPUs (AMD EPYC).", "r²SCAN+rVV10 single point on a slab, with a search for lower electronic states, 2 runs (108 to 117 atoms): 115 to 143 s each on 16 vCPUs (AMD EPYC).", "optB88-vdW single point on a slab, with a search for lower electronic states, 2 runs (108 to 117 atoms): 45 to 86 s each on 16 vCPUs (AMD EPYC).", "RPBE single point on a slab, with a search for lower electronic states, 2 runs (108 to 117 atoms): 34 to 60 s each on 16 vCPUs (AMD EPYC).", "rev-vdW-DF2 force constants of an adsorbate by finite differences in the DFT code, 2 runs (117 atoms): 450 to 773 s each on 16 vCPUs (AMD EPYC)."]}